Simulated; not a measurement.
{"formula": "RbNaAl2Si2", "space_group": "P4mm", "property": "optical response and colour of a metal", "method": {"name": "r²SCAN", "program": "dft", "known_error": "In our tests on 21 metals, its reflectance near 633 nm missed the measured one by 4 percentage points in the median, but by 19 to 28 in copper, TiN and AuAl₂, and in an earlier test by 38 in VN."}, "notes": ["The spectrum is that of independent particles, without local fields or spin–orbit coupling. The free electrons' damping isn't calculated, but taken as 0.1 eV. The transitions between bands are smeared by 0.1 eV, and their lifetimes, which would smooth peaks and dips, are left out.", "A reflectance is a flat surface's at normal incidence, and the colour is that of its mirror reflection in daylight. They and ε are means over polarisations. The film is free-standing and has that mean ε, and the sunlight is AM1.5G. The sphere is far smaller than the wavelength, and a value for a range is a mean over photon energy.", "The lowest plasmon is taken as the first energy at which ε₁ rises through zero with an ε₂ under 2, or under 5 if that zero is sharp. The strongest peak of energy loss can lie far higher."], "structure": {"cell": {"a": 4.167, "c": 8.692}, "sites": [["Rb", "1a", 0, 0, 0], ["Na", "1b", 0.5, 0.5, 0.3405], ["Al", "2c", 0.5, 0, 0.6226], ["Si", "1a", 0, 0, 0.4444], ["Si", "1b", 0.5, 0.5, 0.7919]], "relaxed_in": "r²SCAN", "starting_structure": "a calculated one from the Open Quantum Materials Database"}, "values": {"unscreened_plasma_energy_of_free_electrons_eV": 1.76, "least_unscreened_plasma_energy_over_polarisations_eV": 0.13, "polarisation_of_plasmon_and_onset": "across c", "lowest_plasmon_eV": 0.57, "interband_onset_eV": null, "width_of_clear_window_above_plasmon_eV": 0.04, "reflectance_percent": {"450 nm": 46, "550 nm": 40, "633 nm": 40, "650 nm": 41}, "permittivity_at_633_nm": {"ε1": 14, "ε2": 10}, "interband_ε2": {"0.5 eV": 0.56, "0.75 eV": 3.2, "1 eV": 1.9, "1.25 eV": 1.8, "1.5 eV": 2.8, "2 eV": 10, "3 eV": 23, "5 eV": 7.6}, "colour_CIELAB": {"L*": 69, "a*": 3, "b*": -6, "C*": 7}, "sunlight_absorbed_by_an_opaque_piece_percent": 63, "daylight_through_a_10_nm_film_percent": 35, "width_of_hyperbolic_range_eV": 0.21, "absorption_of_a_small_sphere_in_water_um2_per_um3": {"400 to 700 nm": 7.0, "700 to 1350 nm": 1.6}, "mean_interband_ε2_from_800_to_2500_nm": 2.2}, "ground_state": {"method": "r²SCAN", "program": "dft", "energy_above_hull_meV_per_atom": 14, "magnetic_order": "none"}, "notes_on_the_results": {"notes": ["The free electrons' plasma energy is 1.76 eV (2.1 across c and 0.1 along c). The plasmon is given for light polarised across c, where the crystal conducts best. With the transitions between bands, the lowest plasmon lies at 0.57 eV, where that polarisation's ε₁ rises through zero and ε₂, with the free electrons' part, is 3.2. With such a loss a zero counts only if its width is under a fifth of its energy, and this one's width is 0.10 eV, which depends on the assumed damping. By axis, the lowest plasmons are: 0.57 eV across c and none under 8 eV along c.", "Up to 8 eV, the mean ε₂ of the transitions between bands has local peaks of 4.7 at 0.8 eV, 23 at 3.0 eV and 16 at 4.5 eV. For light polarised across c, the ε₂ of the transitions between bands is already over 1 at 0.3 eV, the lowest energy that is looked at, so no onset is given. But it falls under 1 higher up. Counting only energies below 5 eV, it stays there longest from 0.38 eV, and that stretch ends at 0.60 eV. It stays under 1 from the plasmon up to 0.60 eV, which is a clear window of 0.04 eV, less than the transitions are smeared by.", "Between 0.5 and 5 eV, a small sphere of it in water absorbs with its most prominent peak at 0.53 eV, where its cross-section for each volume is 9.8 μm² per μm³ and ε is −2.7 + 3.7i for the polarisation that absorbs most. By 5 eV that cross-section has risen further, to 59. The sphere's plasmon needs ε₁ near −3.5 and a small ε₂.", "From 0.3 eV, the lowest energy that is looked at, to 0.51 eV the crystal is hyperbolic: ε₁ is negative for one polarisation and positive for another, and in both larger in size than ε₂. The loss matters least at 0.33 eV, where ε is −31 + 13i across c and 11 + 0.23i along c. Its upper end is set by the negative ε₁, and just beyond it ε is −3.5 + 3.9i across c."]}, "run_times": {"this_property": ["r²SCAN single point with independent-particle optics (6 atoms, 384 k-points, 192-point k-mesh for the optics, 60 bands, k·p interpolation between the k-points): 35 s on 4 vCPUs (Intel Xeon)."]}}